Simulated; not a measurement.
{"formula": "Li2BeH4", "space_group": "I-42m", "property": "spin–orbit splittings at the band edges", "method": {"name": "r²SCAN with spin–orbit coupling", "program": "dft", "known_error": "In our tests on 11 semiconductors with no atom heavier than tellurium, r²SCAN's split-off energies were typically 5% under the measured ones (in Carrier and Wei, arXiv:cond-mat/0403409), while its gaps are usually too narrow, and its spin splittings have had only one test against measurement (Sakano et al., arXiv:1205.3005)."}, "notes": ["The bands, and so the gap, were made self-consistent with spin–orbit coupling, with no atom moved.", "Coordinates of k are in the reciprocal axes of the conventional cell.", "The remaining notes are on the crystal's structure and ground state.", "The gap in r²SCAN is typically 20 to 30% too narrow, by our tests."], "values": {"r²SCAN_gap_without_the_coupling_eV": 4.61, "r²SCAN_gap_with_the_coupling_eV": 4.61, "valence_top_at": "Γ", "conduction_bottom_at": "zone-boundary point k = (0.5, 0.5, 0)", "valence_spin_splitting_meV": 0, "valence_spin_splitting_coefficient_α_eV_Å": "under 0.05", "conduction_spin_splitting_meV": 0, "conduction_spin_splitting_coefficient_α_eV_Å": "under 0.05"}, "structure": {"cell": {"a": 4.488, "c": 6.502}, "sites": [["Li", "4d", 0, 0.5, 0.25], ["Be", "2a", 0, 0, 0], ["H", "8i", 0.1885, 0.1885, 0.1188]], "relaxed_in": "r²SCAN", "starting_structure": "a calculated one from the Alexandria database"}, "ground_state": {"method": "r²SCAN", "program": "dft", "energy_above_hull_meV_per_atom": 12, "magnetic_order": "none"}, "notes_on_the_results": {"notes": ["Without the coupling, neither edge is a threefold level that lies clear of the other bands, so no split-off energy is given.", "Spins at the valence edge: the band's two branches lie within 1 meV of each other. Near Γ they have no splitting that is linear in k, or one with a coefficient under 0.05 eV Å.", "Spins at the conduction edge: the band's two branches lie within 1 meV of each other. Near the zone-boundary point k = (0.5, 0.5, 0) they have no splitting that is linear in k, or one with a coefficient under 0.05 eV Å.", "The remaining notes are on the crystal's structure and ground state.", "The crystal lies 12 meV per atom above another structure of this formula, a measured one (COD 4311660) in space group P2_1/c."]}, "run_times": {"this_property": ["r²SCAN+SOC single point with band energies (7 atoms, 5×5×5 k-mesh, with a search for the band edges over many further k-points): 4 s on 16 vCPUs (Intel Xeon)."]}}